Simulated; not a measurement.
{"formula": "Ba2CrNbO6", "space_group": "Fm-3m", "property": "electronic permittivity and Born charges", "method": {"name": "HSE06 perturbation theory, with the ions held, on the structure from r²SCAN+U (U = 1 eV on Cr), in its magnetic order and averaged over that order's domains", "program": "dft", "known_error": "In our tests of HSE06 on 15 magnetic insulators, beside four in which it gave no value or didn't finish, the electronic permittivity was typically 6% from the measured one, and no crystal's mean error was much over 10%, except in two compounds of Eu, whose values were 20 and 51% too high."}, "notes": ["The indices and the reflectance, at normal incidence, hold well below the gap and above the vibrations, and the polarisability is by Clausius and Mossotti's relation.", "Tensors have x along a and y in the plane of a and b, and a Born tensor is that of the atom at its site's listed position, with a row for each direction of the field.", "The structure's stability wasn't tested in HSE06.", "The remaining notes are on the crystal's structure and ground state.", "In our tests on oxides, the gap in r²SCAN with a U missed measured ones by 0.5 eV on average, and was about as often too wide as too narrow.", "r²SCAN+U can choose the wrong magnetic order, or give one to a crystal that really has none."], "values": {"electronic_permittivity": 4.96, "refractive_index": 2.23, "principal_refractive_indices": [2.228, 2.228, 2.228], "birefringence": 0.0, "reflectance_below_the_gap": 0.145, "electronic_polarisability_Å3_per_formula_unit": 17.8, "electronic_permittivity_tensor": [[4.96, 0, 0], [0, 4.96, 0], [0, 0, 4.96]], "born_charges_e": [{"site": "Ba", "mean": 2.78}, {"site": "Cr", "mean": 4.16}, {"site": "Nb", "mean": 7.29}, {"site": "O", "mean": -2.83, "tensor": [[-4.78, 0, 0], [0, -1.86, 0], [0, 0, -1.86]]}]}, "structure": {"cell": {"a": 8.06}, "sites": [["Ba", "8c", 0.25, 0.25, 0.25], ["Cr", "4a", 0, 0, 0], ["Nb", "4b", 0.5, 0.5, 0.5], ["O", "24e", 0.2515, 0, 0]], "relaxed_in": "r²SCAN+U (U = 1 eV on Cr)", "starting_structure": "a calculated one from the Alexandria database"}, "ground_state": {"method": "r²SCAN+U", "program": "dft", "energy_above_hull_meV_per_atom": 0, "magnetic_order": "antiferromagnetic"}, "run_times": {"this_property": ["HSE06 single point (20 atoms, 3×3×3 k-mesh, spin-polarised): 34 s on 16 vCPUs (Intel Xeon).", "HSE06 DFPT permittivity and Born charges with their ground state (20 atoms, 3×3×3 k-mesh, further k-points of its own for the field's response, spin-polarised): 4.3 min on 32 vCPUs (Intel Xeon).", "Together these used 2.5 vCPU-hours."]}}